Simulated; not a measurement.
{"series": "Guests in place of Al at 0.0 and 5.3 Å in Al₃Ta(110)", "what_changes": "the guest", "about": "These values are gathered from the members' own records, and the series may have further members that aren't given here. A pair of members is compared in the methods that have both. The methods disagree on it if two put it in opposite orders, each by more than any stated margin, and it's otherwise too close to tell if one is within that margin. Signs are counted likewise. A percentage is null where the mean size is within the margin. Agreement between methods doesn't show that they're right.", "quantities": [{"quantity": "the formation energy at the inner site, in eV", "methods_and_checks": ["Plane-wave PAW DFT in VASP 6.6.1, with its usual datasets at 450 eV. rev-vdW-DF2 made the structures, from the proposals of the learned potential PET-MAD. RPBE, BEEF-vdW and r²SCAN+rVV10 are single points on those, with all lengths scaled to each one's own lattice. The face is an ideal one, in a small cell with no other defect, and energies are electronic unless they say otherwise. The outer site is that element's outermost, and the inner one the deepest that was calculated on the same sublattice, each with its depth under the face's outermost atoms. B, C, N, O, P, S, the halogens, Ga, As, In and Sb are counted from their hydrides less H2, H from H2, Mn from its free atom, and the rest from their solids. Our check against measurements, mostly quoted ones, had only lone atoms in pure metals, with no halogen and only two on a lattice site. It added the interstitials' zero-point energies. For the deepest H's energy against the enthalpy of solution in the bulk, in 14 cases (H), rev-vdW-DF2 was off by a mean 0.11 eV (24% of their mean size), and by 21% in the changes between them, which met our mark. The first figure is 42% in RPBE, 52% in BEEF-vdW and 23% in r²SCAN+rVV10. For the face's state against the deepest, beside the enthalpy of segregation, in 15 cases (C, S, Si and H), rev-vdW-DF2 was off by a mean 0.29 eV (23% of their mean size), and by 56% in the changes between them, which missed our mark. The first figure is 25% in RPBE, 25% in BEEF-vdW and 30% in r²SCAN+rVV10. Those on a lattice site were off by 0.70 eV (50%) and 0.75 eV (79%), against measurements that we had marked beforehand as weak."], "members": [{"member": "H", "note": "At 0.0 Å the guest lies 1.7 Å off the site, at the side of the vacancy, whose own cost these energies include. At 5.3 Å the guest lies 1.2 Å off the site, at the side of the vacancy, whose own cost these energies include.", "rev-vdW-DF2": 2.26, "RPBE": 2.36, "BEEF-vdW": 2.55, "r²SCAN+rVV10": 2.57}, {"member": "B", "rev-vdW-DF2": 1.1, "RPBE": 1.43, "BEEF-vdW": 1.38, "r²SCAN+rVV10": 1.35}, {"member": "C", "note": "At 0.0 Å the guest lies 1.4 Å off the site, beside or over the vacancy, rather than in it. At 5.3 Å the guest lies 2.2 Å off the site, beside or over the vacancy, rather than in it.", "rev-vdW-DF2": 3.75, "RPBE": 4.1, "BEEF-vdW": 4.06, "r²SCAN+rVV10": 4.27}, {"member": "N", "note": "At 0.0 Å the guest lies 1.7 Å off the site, beside or over the vacancy, rather than in it. At 5.3 Å the guest lies 2.3 Å off the site, beside or over the vacancy, rather than in it. The state at 1.1 Å isn't the lowest that was found. A structure with one of the film's atoms moved by over 1.5 Å lies 0.53 eV lower, in rev-vdW-DF2 on the structures' mesh, and such structures weren't sought for themselves.", "rev-vdW-DF2": 2.22, "RPBE": 2.75, "BEEF-vdW": 2.66, "r²SCAN+rVV10": 2.68}, {"member": "O", "note": "At 0.0 Å the guest lies 1.9 Å off the site, beside or over the vacancy, rather than in it. At 5.3 Å the guest lies 2.1 Å off the site, beside or over the vacancy, rather than in it. The state at 1.1 Å isn't the lowest that was found. A structure with one of the film's atoms moved by over 1.5 Å lies 0.50 eV lower, in rev-vdW-DF2 on the structures' mesh, and such structures weren't sought for themselves.", "rev-vdW-DF2": 2.15, "RPBE": 2.69, "BEEF-vdW": 2.55, "r²SCAN+rVV10": 2.57}, {"member": "Mg", "BEEF-vdW": 1.0}, {"member": "Si", "r²SCAN+rVV10": 0.3}, {"member": "P"}, {"member": "S", "rev-vdW-DF2": 1.42, "RPBE": 2.14, "BEEF-vdW": 1.86, "r²SCAN+rVV10": 1.96}, {"member": "Cl", "note": "At 0.0 Å the guest lies 1.9 Å off the site, beside or over the vacancy, rather than in it.", "rev-vdW-DF2": 3.5, "RPBE": 4.22, "BEEF-vdW": 4.0, "r²SCAN+rVV10": 4.19}, {"member": "Sc"}, {"member": "Ti", "rev-vdW-DF2": 0.6}, {"member": "Ni"}, {"member": "Cu", "rev-vdW-DF2": 0.5}, {"member": "Zn"}, {"member": "Ga", "rev-vdW-DF2": -1.29, "RPBE": -0.92, "r²SCAN+rVV10": -1.34}, {"member": "Ge"}, {"member": "As", "rev-vdW-DF2": 0.04}, {"member": "Br", "note": "At 0.0 Å the guest lies 2.0 Å off the site, beside or over the vacancy, rather than in it. The state at 1.1 Å isn't the lowest that was found. A structure with the guest over 2.4 Å from the site lies 0.85 eV lower, in rev-vdW-DF2 on the structures' mesh, and such structures weren't sought for themselves.", "rev-vdW-DF2": 3.54, "RPBE": 4.29, "BEEF-vdW": 4.07, "r²SCAN+rVV10": 4.27}, {"member": "Mo", "rev-vdW-DF2": 1.61, "RPBE": 1.5, "BEEF-vdW": 1.58, "r²SCAN+rVV10": 1.8}, {"member": "Ru", "r²SCAN+rVV10": 0.9}, {"member": "Rh", "r²SCAN+rVV10": -0.04}, {"member": "Pd", "rev-vdW-DF2": -0.3}, {"member": "Ag", "RPBE": 1.0}, {"member": "In", "rev-vdW-DF2": -1.03, "RPBE": -0.52}, {"member": "Sn", "rev-vdW-DF2": 1.06, "BEEF-vdW": 1.24, "r²SCAN+rVV10": 1.13}, {"member": "Sb", "rev-vdW-DF2": -0.04, "RPBE": 0.5}, {"member": "I", "note": "At 0.0 Å the guest lies 2.1 Å off the site, beside or over the vacancy, rather than in it. The state at 1.1 Å isn't the lowest that was found. A structure with the guest over 2.4 Å from the site lies 0.74 eV lower, in rev-vdW-DF2 on the structures' mesh, and such structures weren't sought for themselves.", "rev-vdW-DF2": 3.83, "RPBE": 4.59, "BEEF-vdW": 4.32, "r²SCAN+rVV10": 4.46}, {"member": "Hf", "rev-vdW-DF2": 1.25, "RPBE": 1.21, "BEEF-vdW": 1.28, "r²SCAN+rVV10": 1.37}, {"member": "Ta", "rev-vdW-DF2": 1.41, "RPBE": 1.3, "BEEF-vdW": 1.39, "r²SCAN+rVV10": 1.51}, {"member": "W", "rev-vdW-DF2": 1.84, "RPBE": 1.74, "BEEF-vdW": 1.83, "r²SCAN+rVV10": 2.04}, {"member": "Ir", "r²SCAN+rVV10": -0.07}, {"member": "Pt"}]}, {"quantity": "the energy at the outer site over that at the inner, in eV", "methods_and_checks": ["Plane-wave PAW DFT in VASP 6.6.1, with its usual datasets at 450 eV. rev-vdW-DF2 made the structures, from the proposals of the learned potential PET-MAD. RPBE, BEEF-vdW and r²SCAN+rVV10 are single points on those, with all lengths scaled to each one's own lattice. The face is an ideal one, in a small cell with no other defect, and energies are electronic unless they say otherwise. The outer site is that element's outermost, and the inner one the deepest that was calculated on the same sublattice, each with its depth under the face's outermost atoms. B, C, N, O, P, S, the halogens, Ga, As, In and Sb are counted from their hydrides less H2, H from H2, Mn from its free atom, and the rest from their solids. Our check against measurements, mostly quoted ones, had only lone atoms in pure metals, with no halogen and only two on a lattice site. It added the interstitials' zero-point energies. For the deepest H's energy against the enthalpy of solution in the bulk, in 14 cases (H), rev-vdW-DF2 was off by a mean 0.11 eV (24% of their mean size), and by 21% in the changes between them, which met our mark. The first figure is 42% in RPBE, 52% in BEEF-vdW and 23% in r²SCAN+rVV10. For the face's state against the deepest, beside the enthalpy of segregation, in 15 cases (C, S, Si and H), rev-vdW-DF2 was off by a mean 0.29 eV (23% of their mean size), and by 56% in the changes between them, which missed our mark. The first figure is 25% in RPBE, 25% in BEEF-vdW and 30% in r²SCAN+rVV10. Those on a lattice site were off by 0.70 eV (50%) and 0.75 eV (79%), against measurements that we had marked beforehand as weak."], "members": [{"member": "H", "note": "At 0.0 Å the guest lies 1.7 Å off the site, at the side of the vacancy, whose own cost these energies include. At 5.3 Å the guest lies 1.2 Å off the site, at the side of the vacancy, whose own cost these energies include.", "rev-vdW-DF2": -1.32, "RPBE": -1.32, "BEEF-vdW": -1.47, "r²SCAN+rVV10": -1.5}, {"member": "B", "RPBE": -0.84, "BEEF-vdW": -0.86, "r²SCAN+rVV10": -0.92}, {"member": "C", "note": "At 0.0 Å the guest lies 1.4 Å off the site, beside or over the vacancy, rather than in it. At 5.3 Å the guest lies 2.2 Å off the site, beside or over the vacancy, rather than in it.", "rev-vdW-DF2": -0.34, "RPBE": -0.31, "r²SCAN+rVV10": -0.49}, {"member": "N", "note": "At 0.0 Å the guest lies 1.7 Å off the site, beside or over the vacancy, rather than in it. At 5.3 Å the guest lies 2.3 Å off the site, beside or over the vacancy, rather than in it. The state at 1.1 Å isn't the lowest that was found. A structure with one of the film's atoms moved by over 1.5 Å lies 0.53 eV lower, in rev-vdW-DF2 on the structures' mesh, and such structures weren't sought for themselves.", "rev-vdW-DF2": -0.56, "RPBE": -0.56, "BEEF-vdW": -0.73}, {"member": "O", "note": "At 0.0 Å the guest lies 1.9 Å off the site, beside or over the vacancy, rather than in it. At 5.3 Å the guest lies 2.1 Å off the site, beside or over the vacancy, rather than in it. The state at 1.1 Å isn't the lowest that was found. A structure with one of the film's atoms moved by over 1.5 Å lies 0.50 eV lower, in rev-vdW-DF2 on the structures' mesh, and such structures weren't sought for themselves.", "rev-vdW-DF2": -1.94, "RPBE": -2.19, "BEEF-vdW": -2.26, "r²SCAN+rVV10": -2.18}, {"member": "Mg", "BEEF-vdW": -0.71}, {"member": "Si", "BEEF-vdW": -0.24}, {"member": "P", "rev-vdW-DF2": -0.9, "RPBE": -1.03, "r²SCAN+rVV10": -1.11}, {"member": "S", "rev-vdW-DF2": -1.75, "RPBE": -1.9, "BEEF-vdW": -1.95, "r²SCAN+rVV10": -2.1}, {"member": "Cl", "note": "At 0.0 Å the guest lies 1.9 Å off the site, beside or over the vacancy, rather than in it.", "rev-vdW-DF2": -3.75, "RPBE": -4.07, "BEEF-vdW": -4.11, "r²SCAN+rVV10": -4.3}, {"member": "Sc", "r²SCAN+rVV10": -0.76}, {"member": "Ti", "rev-vdW-DF2": 0.55, "BEEF-vdW": 0.45}, {"member": "Ni", "RPBE": 0.17, "BEEF-vdW": 0.17}, {"member": "Cu", "rev-vdW-DF2": 0.0, "RPBE": -0.07, "BEEF-vdW": -0.1, "r²SCAN+rVV10": 0.03}, {"member": "Zn", "rev-vdW-DF2": -0.24, "RPBE": -0.31}, {"member": "Ga", "BEEF-vdW": -0.44, "r²SCAN+rVV10": -0.37}, {"member": "Ge"}, {"member": "As", "RPBE": -1.31, "BEEF-vdW": -1.34, "r²SCAN+rVV10": -1.38}, {"member": "Br", "note": "At 0.0 Å the guest lies 2.0 Å off the site, beside or over the vacancy, rather than in it. The state at 1.1 Å isn't the lowest that was found. A structure with the guest over 2.4 Å from the site lies 0.85 eV lower, in rev-vdW-DF2 on the structures' mesh, and such structures weren't sought for themselves.", "rev-vdW-DF2": -3.95, "RPBE": -4.27, "BEEF-vdW": -4.32, "r²SCAN+rVV10": -4.52}, {"member": "Mo", "RPBE": 0.44}, {"member": "Ru"}, {"member": "Rh", "RPBE": 0.1, "BEEF-vdW": 0.08}, {"member": "Pd", "rev-vdW-DF2": 0.0, "r²SCAN+rVV10": -0.02}, {"member": "Ag", "RPBE": -0.6, "r²SCAN+rVV10": -0.45}, {"member": "In", "rev-vdW-DF2": -0.92, "RPBE": -1.03, "BEEF-vdW": -1.09}, {"member": "Sn", "rev-vdW-DF2": -1.12, "RPBE": -1.21, "BEEF-vdW": -1.27}, {"member": "Sb", "rev-vdW-DF2": -1.74, "RPBE": -1.85, "BEEF-vdW": -1.88, "r²SCAN+rVV10": -1.88}, {"member": "I", "note": "At 0.0 Å the guest lies 2.1 Å off the site, beside or over the vacancy, rather than in it. The state at 1.1 Å isn't the lowest that was found. A structure with the guest over 2.4 Å from the site lies 0.74 eV lower, in rev-vdW-DF2 on the structures' mesh, and such structures weren't sought for themselves.", "rev-vdW-DF2": -4.32, "RPBE": -4.6, "BEEF-vdW": -4.64, "r²SCAN+rVV10": -4.76}, {"member": "Hf", "rev-vdW-DF2": 0.12, "RPBE": 0.02, "BEEF-vdW": 0.03, "r²SCAN+rVV10": 0.06}, {"member": "Ta", "BEEF-vdW": 0.71, "r²SCAN+rVV10": 0.75}, {"member": "W", "rev-vdW-DF2": 0.86, "RPBE": 0.78, "r²SCAN+rVV10": 0.85}, {"member": "Ir", "r²SCAN+rVV10": 0.31}, {"member": "Pt", "rev-vdW-DF2": 0.11, "RPBE": -0.05, "BEEF-vdW": -0.06, "r²SCAN+rVV10": 0.08}]}]}